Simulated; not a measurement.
{"formula": "SrPuBr4", "space_group": "R-3m", "property": "relaxed structure and formation energy", "method": {"name": "r²SCAN+rVV10", "program": "dft", "known_error": "On compounds of Pa to Cm in our tests, with or without rVV10, it missed over 50 measured formation enthalpies by 0.07 to 0.08 eV per atom and 147 volumes by 2.2% on average."}, "notes": ["The values with spin–orbit coupling rest on a further run, with no atom moved and the spins started along c. All the others leave it out. With Pa to Cm we haven't tested the coupling's effect on the formation energy against measurement, and it can differ much between functionals and between programs.", "The hull is built from a list of measured and predicted phases of these elements, in the same method. Most of those were relaxed by a learned potential and then loosely by DFT, which in a few left the potential's cell as it was.", "In our tests the cohesive energies of Th to Cm missed by up to 1 eV per atom.", "The density takes Pu's mass number as 244.", "A label such as Br1 counts that element's sites, in the structure's order.", "Our list of phases has no other structure of this formula, so none was compared.", "A partly filled 5f shell has several states in r²SCAN, and a calculation can end in one that is up to 0.1 eV per atom above the lowest, with another gap and another ranking of the magnetic orders. In our tests, r²SCAN put plutonium's dihalides, Pu₂Cl₅ and Pu₂Br₅ 50 to 150 meV per atom below mixtures of the metal and the trihalide. That is doubtful, since a study of the phase diagram of Pu and PuCl₃ found no lower chloride (Los Alamos report LADC-5728).", "The moments on plutonium are the spins alone, without the orbital moment, which opposes the spin and is usually as large or larger. The real moments on plutonium, and their order, may be quite different, or they may vanish. With five 5f electrons plutonium's real moment is about 1 μB at most, and with six it is zero, so a larger spin here doesn't mean a larger real moment.", "Plutonium has no stable isotope, so this crystal is radioactive.", "With spin–orbit coupling a gap in r²SCAN+rVV10 is usually too narrow, so it needn't be nearer the real one than the gap without.", "r²SCAN+rVV10 can choose the wrong magnetic order, or give one to a crystal that really has none."], "caution": "Some of these results are doubtful; see the notes after them.", "structure": {"cell": {"a": 5.139, "c": 25.416}, "sites": [["Sr", "3a", 0, 0, 0], ["Pu", "3b", 0, 0, 0.5], ["Br", "6c", 0, 0, 0.1257], ["Br", "6c", 0, 0, 0.3763]], "relaxed_in": "r²SCAN+rVV10", "before_relaxation": {"source": "a calculated one from the Alexandria database", "space_group": "C2/m", "cell": {"a": 13.727, "b": 4.465, "c": 7.832, "beta": 101.29}, "sites": [["Sr", "2a", 0, 0, 0], ["Pu", "2d", 0, 0.5, 0.5], ["Br", "4i", 0.1177, 0, 0.379], ["Br", "4i", 0.3805, 0, 0.1322]]}}, "values": {"formation_energy_eV_per_atom": -2.1, "energy_above_hull_meV_per_atom": 20, "cohesive_energy_eV_per_atom": 4.03, "band_gap_eV": 0.2, "gap_is_direct": false, "least_direct_gap_eV": 0.32, "density_g_per_cm3": 5.58, "volume_Å3_per_atom": 32.29, "magnetic_order": "ferromagnetic", "kind_of_order_is_decided_in_this_method": false, "net_moment_μB_per_formula_unit": 6.0, "formation_energy_with_spin_orbit_eV_per_atom": -2.033, "band_gap_with_spin_orbit_eV": 0.0, "dimensions_of_bonding": 3, "is_polar": false, "nearest_neighbours_Å": {"Pu–Br": 3.14, "Sr–Br": 3.16}, "neighbours": {"Sr": "8 Br (6 at 3.16 and 2 at 3.20 Å) [SrBr₈ cube]", "Pu": "8 Br at 3.14 Å [PuBr₈ cube]", "Br1": "3 Pu at 3.14 Å and 1 Sr at 3.20 Å", "Br2": "1 Pu at 3.14 Å and 3 Sr at 3.16 Å"}, "lowest_mixture_of_other_formulas": [{"formula": "SrBr2", "space_group": "P4/n", "share_of_atoms": 0.5, "formation_energy_eV_per_atom": -2.424, "structure_is_from": "the Materials Project"}, {"formula": "Pu3Br7", "space_group": "P6_3mc", "share_of_atoms": 0.476, "formation_energy_eV_per_atom": -1.907, "structure_is_from": "Alexandria"}, {"formula": "Pu", "share_of_atoms": 0.024}], "energy_above_that_mixture_meV_per_atom": 20}, "notes_on_the_results": {"notes": ["DFT reaches this structure both by itself and after a learned potential has taken the relaxation's first steps. No distortion of lower symmetry was looked for, except any that an order of spins or orbitals brings, so the crystal may be unstable against one.", "The crystal's relaxation began in space group C2/m with 6 atoms in the primitive cell, and ended within 0.03 Å of the higher symmetry of space group R-3m.", "Through its 8 Br, Sr shares edges with 6 Sr and 6 Pu. Through its 8 Br, Pu shares edges with 6 Sr and 6 Pu.", "The crystal's strongest bonds, judged by their lengths, formed layers before its relaxation, and now form a three-dimensional network. A bond that joins them, Pu–Br, has shortened from 5.15 to 3.14 Å.", "The formation energy is relative to fcc Sr (ferromagnetic in r²SCAN+rVV10, unlike the real metal; the moments lower that metal by about 8 meV per Sr atom), distorted δ-Pu (not its usual form, antiferromagnetic in r²SCAN+rVV10, unlike the real metal) and solid Br₂.", "The magnetic order is undecided, since the lowest states are too close to rank with confidence.", "The gap depends on the order: in r²SCAN+rVV10 and on the same k-points, another state, with opposed spins and no net moment, has a gap that is 0.13 eV wider.", "The band gap is indirect, from Γ to the zone-boundary point k = (0, 0.5, 1). Both edges of the gap belong to the majority spin. The least direct gap within one spin lies at the zone-boundary point k = (0, 0.5, 1). r²SCAN puts the filled 5f levels of plutonium too high and the empty ones too low, so the real gap may be much wider than r²SCAN's, as it was by 1.5 to 2 eV in our tests of three dioxides. Here k is in the reciprocal axes of the conventional cell.", "With spin–orbit coupling it has no gap, as the valence and conduction bands, of both spins together, overlap by at least 0.09 eV."]}, "run_times": {"relaxation_and_ground_state": ["The learned potential PET-OMat, first guess at the structure, which DFT may not use (6 atoms): 7 s on 4 vCPUs (Intel Xeon).", "r²SCAN+rVV10 single point, 8 runs (6 atoms, spin-polarised): from 53 s (120 k-points, light settings) to 84 s (45 k-points) on 4 vCPUs (Intel Xeon), summing to 8.6 min.", "r²SCAN+rVV10 single point, 10 runs (spin-polarised): from 10 s (12 atoms, 64 k-points, light settings) to 58 s (24 atoms, 36 k-points, light settings) on 16 vCPUs, summing to 4.7 min.", "r²SCAN+rVV10 relaxation, 11 runs (spin-polarised): from 20 s (6 atoms, 240 k-points, 2 steps) to 6.0 min (6 atoms, 80 k-points, 23 steps) on 16 vCPUs, summing to 18 min.", "r²SCAN+rVV10 single point with band energies, 2 runs (6 atoms, 240 k-points, spin-polarised): 17 s (bands at 183 k-points) and 32 s (bands at 17 k-points) on 16 vCPUs.", "r²SCAN+rVV10 single point with band energies (6 atoms, 64 k-points, bands at 12 k-points, spin-polarised): 85 s on 4 vCPUs (Intel Xeon).", "r²SCAN+rVV10+SOC single point with band energies (6 atoms, 64 k-points, bands at 12 k-points): 41 s on 16 vCPUs (AMD EPYC).", "Together these used 7.1 vCPU-hours."]}}